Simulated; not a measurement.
{"film": "amorphous Ga–Zn oxide (Ga:Zn = 1:5)", "defect": "an oxygen vacancy", "method": "Plane-wave PAW DFT in VASP 6.6.1, with the potentials In_d, Ga_d_GW, Zn, O and H, at 450 eV, in a periodic amorphous cell of about 72 metal atoms, made self-consistent at the one k-point (¼, ¼, ¼). Each run begins with a rough one in PBEsol, which in a charged cell gives a BRMIX warning, as it starts from neutral atoms. Every run is a single point at a structure that r²SCAN relaxed in our DFT code, in a cell that a learned potential had quenched. A defect's structure is a minimum from a search about one site. It needn't be the lowest there, nor its charge the stable one. The cell has one defect for about 100 O, and a uniform background cancels any charge. Its O are matched to the perfect film's by the least movement, which also names any vacant site, and a distance from the defect is from the nearest of that site and its H. r²SCAN and LAK are meta-GGAs, and HSE06 is a screened hybrid. A quadrupole coupling, as NMR sees it, is C_Q = eQV_zz/h, where V_zz is the largest principal value in size of the electric field gradient at the nucleus, with the atoms at rest and no spin. η is that tensor's asymmetry, from 0 to 1, and near 1 the sign of C_Q means little. Q is 2.85783 for ²H, −25.58 for ¹⁷O, 772 for ¹¹⁵In, 107 for ⁷¹Ga and 122 for ⁶⁷Zn, in mb (Pyykkö, Mol. Phys. 116, 1328, 2018), the last good to 8%. The cores are frozen, so their polarisation is left out. The atoms described are any H, any hydroxyl's O, the nearest metal to any H on metal and, where electrons are trapped, the nearby metal or pair of metals whose spheres gain most s electrons in r²SCAN. Beside an H, those must also match the metals that hold the electrons in our DFT code. If that leaves no O or no metal, the most changed one is added, which is that within 4 Å whose 1s level the defect moves most, up or down. In, Ga and Zn count as bonded to O within 2.65, 2.35 and 2.5 Å, and to H within 2.45, 2.2 and 2.25, and H to O within 1.3.", "film's_making": "The film is modelled by 7 cubic, periodic and stoichiometric cells of 150 atoms, with no surface and no hydrogen of their own. A learned potential cooled each from a melt, at 30 K/ps from 1,900 to 700 K, at no pressure. Most compositions were cooled more slowly, but those like this one then tend to crystallise. 1 more of this film's cells was dropped for beginning to crystallise. r²SCAN relaxed the cells to zero pressure, though a cube keeps a shear stress of about 1 GPa, and aged them: it put a vacancy (neutral, and +2) or a proton at each O, or a hydride beside each metal atom, relaxed, undid that and relaxed again, and kept any form that was over 0.04 eV lower with no O–O or metal–metal bond. A wider search can still find lower ones. A sputtered or ALD film isn't made so, and its structure may differ.", "known_errors": "Against PySCF's r²SCAN with all electrons in 11 small molecules, the gradients at In, Ga and Zn were on average 10 to 12% too small with the usual potentials, and 2 to 4% with semicore ones, which free the next s and p shells. With either they were about 4% too small at O, and 3% too large at H. In four cells of amorphous InGaZnO₄, semicore potentials raised In's by 10%, Ga's by 9% and Zn's by 4%. No value here is corrected for that. In five defects' cells with the usual potentials, a cutoff of 600 eV or four k-points moved an element's in r²SCAN by under 1% on average. No larger cell was tried, and no second code has repeated a film.", "lab_check": "Against seven measured couplings of Zn, Ga and O in crystalline oxides and hydroxides, r²SCAN's median miss was 20%, which misses our bar of 15%, LAK's 20% and HSE06's 18%. r²SCAN's were 20 to 26% too small at three Ga, 43% at the one Zn, and up to 17% too large at three O. With semicore potentials, which we tried afterwards, its median miss was 18%. We found none at In or H, or in a film.", "series": "Quadrupole couplings: oxygen vacancies in amorphous Ga–Zn oxide (Ga:Zn = 1:5)", "cell": {"name": "cell 3, site 119", "atoms_with_no_defect": "Ga12 Zn60 O78", "side_Å": 12.41, "film's_density_g/cm³": 5.27}, "charge": "+2", "metals_about_the_vacant_site_in_the_perfect_film": "GaZn2", "atoms_within_4_Å_of_the_defect_or_described_below,_by_their_numbers_in_this_cell,_xyz_in_Å": "the vacant site: 0.00 0.00 0.00; O 134: -1.27 -0.57 -1.10; Ga 6: -1.75 0.20 0.54; Zn 17: 0.36 -1.34 -1.63; Zn 65: 1.02 2.22 0.22; O 135: -1.12 -0.01 2.28; O 133: -2.04 2.03 0.44; O 122: 0.37 2.59 -1.42; O 94: 1.55 1.88 1.88; Zn 51: 0.75 0.57 3.02; O 93: 1.65 -0.25 -2.70; O 146: 1.74 -2.61 -1.18; O 81: -3.34 -0.85 0.49; Zn 40: -1.56 2.95 -1.23; Zn 53: 2.07 1.67 -2.38; O 78: 3.36 1.44 -0.32; Zn 57: -3.08 -1.25 -1.57; Zn 23: -1.46 -1.84 2.93", "nuclei": [{"nucleus": "¹⁷O of atom 94", "is": "the most changed O within 4 Å", "neighbours_(and_how_many_O_each_metal_has)": "Zn at 1.77 Å (2 O), Zn at 1.91 Å (4 O), Zn at 1.92 Å (4 O)", "from_the_defect_Å": 3.07, "in_the_perfect_film": "Zn at 1.87 Å (4 O), Zn at 1.89 Å (4 O), Zn at 1.90 Å (4 O)", "moved_from_there_Å": 0.03, "in_the_perfect_film_in_r²SCAN": {"C_Q_MHz": 2.65, "η": 0.37}, "C_Q_MHz": {"r²SCAN": 3.66, "LAK": -3.45, "HSE06": 3.78}, "η": {"r²SCAN": 0.99, "LAK": 0.95, "HSE06": 0.96}}, {"nucleus": "⁶⁷Zn of atom 65", "is": "the most changed metal within 4 Å", "neighbours": "O at 1.77 and 1.80 Å; nearest metal Zn at 2.86 Å", "from_the_defect_Å": 2.45, "in_the_perfect_film": "O at 1.87, 1.92, 1.98 and 2.34 Å; nearest metal Zn at 2.75 Å", "moved_from_there_Å": 0.58, "in_the_perfect_film_in_r²SCAN": {"C_Q_MHz": 37.7, "η": 0.78}, "C_Q_MHz": {"r²SCAN": -61.0, "LAK": -60.1, "HSE06": -65.6}, "η": {"r²SCAN": 0.17, "LAK": 0.18, "HSE06": 0.15}}], "other_atoms_within_4_Å": {"columns": "the atom (and its neighbours), its distance from the defect in Å, C_Q in MHz in the perfect film in r²SCAN, the same here in r²SCAN, LAK and HSE06, and η here in r²SCAN", "rows": ["O 134 (GaZn2, was GaZn3) 1.77 2.01 5.88 5.53 6.06 0.23", "Ga 6 (4 O) 1.84 12.5 19.4 19.5 20.3 0.48", "Zn 17 (4 O) 2.14 -16.3 38.6 39.2 39.4 0.71", "O 135 (GaZn3) 2.54 2.85 2.91 2.69 3.02 0.76", "O 133 (GaZn2) 2.91 4.90 4.47 4.14 4.65 0.38", "O 122 (Zn4) 2.97 3.62 3.67 3.44 3.79 0.62", "Zn 51 (4 O) 3.17 27.7 -23.1 -23.3 -24.4 0.60", "O 93 (Zn4) 3.17 -1.74 -1.58 -1.49 -1.61 0.31", "O 146 (Zn4) 3.35 2.15 2.49 2.49 2.53 0.89", "O 81 (Ga2Zn2) 3.48 2.18 2.44 2.29 2.54 0.22", "Zn 40 (4 O) 3.55 21.3 18.8 19.3 19.4 0.15", "Zn 53 (5 O, was 4 O) 3.57 -22.4 -23.5 -24.0 -24.5 0.78", "O 78 (Zn4) 3.67 1.99 1.60 1.67 1.58 0.59", "Zn 57 (4 O) 3.68 -21.6 -26.0 -26.2 -27.6 0.66", "Zn 23 (4 O) 3.76 27.3 28.2 28.8 28.8 0.40"]}, "run_times": ["r²SCAN ground state, with core levels and field gradients, in VASP, 2 runs (149 to 150 atoms): 329 to 432 s each on 16 vCPUs (AMD EPYC).", "LAK ground state, with core levels and field gradients, in VASP (149 atoms): 506 s on 16 vCPUs (AMD EPYC).", "HSE06 ground state, with core levels and field gradients, in VASP (149 atoms): 2,345 s on 16 vCPUs (AMD EPYC)."]}